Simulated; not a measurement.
{"formula": "Cs2Li2HfPo4", "space_group": "C222", "property": "Bader charges", "method": {"name": "r²SCAN+rVV10, with Bader's analysis of the density", "program": "our DFT code", "known_error": "In our tests on over 100 crystals, our DFT code's and VASP's mean charges of an element differed by 0.01 e in the median, and by about 0.3 e at most, in perchlorates, where our DFT code's match a calculation with all the electrons."}, "notes": ["A Bader charge is not an oxidation state: in a salt it's usually smaller, and in an alloy it also counts how the atoms share the space.", "Our own script averages the atoms' charges, and gives any maximum of the density on a bond between two like atoms of a non-metal or metalloid to those atoms.", "The values leave out spin–orbit coupling.", "The remaining notes are on the crystal's structure and ground state.", "Nearly all the compounds of Po from which the hull is built are copies of like elements' compounds, so a missing competing phase is likelier than usual.", "Without spin–orbit coupling, the gap in r²SCAN+rVV10 of a compound of Pb, Bi or Po can be far wider than the real one, as it is in PbTe and Bi₂Te₃.", "With spin–orbit coupling a gap in r²SCAN+rVV10 is usually too narrow, so it needn't be nearer the real one than the gap without."], "structure": {"cell": {"a": 6.831, "b": 15.133, "c": 6.82}, "sites": [["Cs", "4k", 0.25, 0.25, 0.2599], ["Li", "2a", 0, 0, 0], ["Li", "2c", 0.5, 0, 0.5], ["Hf", "2b", 0, 0.5, 0], ["Po", "8l", 0.241, 0.3962, 0.7604]], "relaxed_in": "r²SCAN+rVV10", "starting_structure": "a guess, made by putting other elements into another crystal's structure, with its cell estimated from like compounds, by learned potentials and a fit to DFT's volumes"}, "values": {"mean_charges_e": {"Cs": 0.77, "Li": 0.87, "Hf": 1.59, "Po": -1.22}, "mean_basin_volumes_Å3": {"Cs": 41.4, "Li": 4.2, "Hf": 19.0, "Po": 60.6}}, "ground_state": {"method": "r²SCAN+rVV10", "program": "our DFT code", "energy_above_hull_meV_per_atom": 0, "magnetic_order": "none"}, "run_times": {"this_property": ["Our DFT code, r²SCAN+rVV10 single point with Bader charges (9 atoms, 120 k-points): 62 s on 4 vCPUs (Intel Xeon)."]}}